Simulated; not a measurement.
{"material": "amorphous B₀.₆La₀.₄O₀.₉₁N₀.₃₉ on monolayer WSe₂", "family": "amorphous insulators on monolayer channels", "design": {"channel": "WSe2", "host": "B", "guest": "La", "share": 0.4, "nitrogen": 0.3}, "what": "one periodic stack of amorphous B₀.₆La₀.₄O₀.₉₁N₀.₃₉ and monolayer WSe₂, with two interfaces", "formula": "La24W12B36H8N24O58Se24", "method": "A stack is periodic, with one perfect trigonal prismatic sheet of 12 formula units between the two faces of a film of the insulator. The film was melted and quenched alone by the learned potential PET-MAD, with every mass set to 25 u, and four hydrogens on each face, which extra anions balance (two H₂O in an oxide). Restraints kept it within 21 Å, the anions apart, and each hydrogen on an anion near its face. That potential, with D3's dispersion, laid the sheet on the film and set the stack's height. Then r²SCAN+rVV10 relaxed its atoms for up to about eight steps at Γ, and r²SCAN at one other k-point lined up the sheet and the film's middle by the potentials at their atoms. The insulator's edges are medians over 6 cells of the glass alone, which PET-MAD quenched and r²SCAN relaxed. They are from PBE0 with 1/ε∞ of exact exchange, in one snapshot of PET-MAD's zero-point and 300 K vibrations. The sheet is cut from the 2H crystal, as r²SCAN+rVV10 relaxes that. Its edges are the free sheet's in HSE06, each moved as spin–orbit coupling moves r²SCAN's. The code is our DFT code, but for the crystal, the spin–orbit shifts and the glass's ε∞, which are VASP's.", "check_against_measurements": {"summary": "This method failed its check, against 20 barriers for holes by photoemission on MoS₂ and WS₂ of one or more layers. A change of insulator was 1.31 eV off (root mean square), where 0.5 was allowed and predicting no change gives 1.28. The values were 1.0 eV off, and the worst, one each of TiO₂ and ZnO, 2.5 eV. Three changes of channel on silica were 0.95 eV off, against 0.57. Six conduction edges by internal photoemission were from 0.4 eV too low to 1.4 eV too high. These figures are from before hydrogen was tethered to the anions in the melt. The channel's gap, which the barrier for electrons subtracts, is unchecked, as are the density, the permittivity and the bonds.", "properties": {}}, "caveats": ["The barriers rest on the dipoles of the film's faces, which the potential and the assumed amount of hydrogen set, and the standard errors leave that out. The potential feels no long-range field, and nothing keeps a film unpolarised. So a stack's barriers are for the film's middle, between faces whose own can differ by 2 eV. An insulator that is grown on a sheet may meet it quite differently, and its screening of the sheet's gap isn't included.", "A stack has a gap if r²SCAN gives it over 0.3 eV at its one k-point. The others are averaged in, and the mean is unsound if they are the majority.", "By our own rule, a cell is partly crystallised if its cations' strongest Bragg peak is over half a perfect crystal's. Glassy ones have 0.15 to 0.4 of it, and some lie between.", "The hybrid's gaps of these glasses can miss those of real films by about 2 eV either way. Silica's is 9.9 eV against a measured 8.9 (Afanas'ev and Stesmans, 2000).", "The quick quench leaves defects in some films, such as molecules of water, or silicon with under four anions."], "this_stack": {"electron_barrier_ev": 1.961, "hole_barrier_ev": 1.305, "r2scan_gap_at_one_k_point_ev": 1.547}, "mean_of_all_stacks": {"electron_barrier_ev": 2.305, "hole_barrier_ev": 0.961, "percent_with_a_gap": 100.0}, "partly_crystallised": false, "strongest_bragg_peak_of_the_cations": 0.144, "closest_pair_across_without_hydrogen": {"atoms": "Se–O", "angstrom": 3.21}, "hydrogens_on_no_anion": 0, "oxygens_with_two_or_more_hydrogens": 0, "quench_ps": 15.9, "structure_from_learned_potential": {"lattice_angstrom": [[11.424, 0.0, 0.0], [-5.712, 9.894, 0.0], [0.0, 0.0, 26.844]], "sites_fractional": [["W", 0.1677, 0.6624, 0.0581], ["Se", 0.8345, 0.3277, 0.9962], ["Se", 0.8347, 0.328, 0.1203], ["W", 0.3344, 0.9939, 0.0577], ["Se", 0.0008, 0.6606, 0.9958], ["Se", 0.001, 0.6618, 0.1201], ["W", 0.1671, 0.1606, 0.0581], ["Se", 0.8336, 0.8274, 0.996], ["Se", 0.8352, 0.8282, 0.1201], ["W", 0.3345, 0.4943, 0.0587], ["Se", 0.0011, 0.1612, 0.996], ["Se", 0.0012, 0.161, 0.1201], ["W", 0.5012, 0.828, 0.0585], ["Se", 0.1678, 0.4945, 0.9966], ["Se", 0.167, 0.4954, 0.1194], ["W", 0.5021, 0.3282, 0.0582], ["Se", 0.1679, 0.9947, 0.9955], ["Se", 0.1678, 0.9939, 0.1196], ["W", 0.6682, 0.6609, 0.0585], ["Se", 0.3347, 0.3277, 0.9969], ["Se", 0.3347, 0.3269, 0.1199], ["W", 0.8347, 0.9946, 0.0581], ["Se", 0.5011, 0.6606, 0.9972], ["Se", 0.5012, 0.661, 0.1206], ["W", 0.6685, 0.1609, 0.0582], ["Se", 0.3352, 0.8274, 0.996], ["Se", 0.3341, 0.8284, 0.1202], ["W", 0.8344, 0.4945, 0.0582], ["Se", 0.5023, 0.1614, 0.9962], ["Se", 0.5012, 0.1606, 0.1196], ["W", 0.0009, 0.8275, 0.0577], ["Se", 0.6679, 0.4946, 0.9961], ["Se", 0.668, 0.4944, 0.1205], ["W", 0.0003, 0.3269, 0.0581], ["Se", 0.6678, 0.994, 0.9963], ["Se", 0.6683, 0.9944, 0.1204], ["N", 0.1696, 0.1213, 0.2433], ["N", 0.5131, 0.7072, 0.8684], ["O", 0.3118, 0.3544, 0.7307], ["O", 0.4685, 0.9555, 0.6503], ["B", 0.4201, 0.2952, 0.5563], ["O", 0.0976, 0.7759, 0.8681], ["B", 0.5756, 0.4199, 0.4412], ["O", 0.0681, 0.8362, 0.3054], ["La", 0.2, 0.0215, 0.8493], ["O", 0.8481, 0.5925, 0.5916], ["O", 0.3493, 0.6311, 0.5951], ["O", 0.3656, 0.72, 0.2638], ["N", 0.6628, 0.9226, 0.6326], ["B", 0.9979, 0.0686, 0.8104], ["B", 0.5397, 0.9206, 0.6202], ["B", 0.1903, 0.2428, 0.2319], ["B", 0.0979, 0.6238, 0.5012], ["O", 0.415, 0.4147, 0.5546], ["B", 0.0243, 0.7234, 0.8307], ["O", 0.1191, 0.0987, 0.659], ["B", 0.4076, 0.3332, 0.3356], ["O", 0.6751, 0.064, 0.4208], ["O", 0.5709, 0.5967, 0.703], ["O", 0.2853, 0.3775, 0.452], ["O", 0.4061, 0.0616, 0.3448], ["O", 0.7236, 0.561, 0.796], ["B", 0.4424, 0.6887, 0.3927], ["O", 0.9771, 0.1899, 0.6701], ["O", 0.9872, 0.8087, 0.6311], ["O", 0.5706, 0.7564, 0.4095], ["La", 0.0726, 0.007, 0.577], ["O", 0.4035, 0.9744, 0.8335], ["La", 0.4644, 0.0781, 0.4252], ["B", 0.82, 0.2779, 0.5537], ["B", 0.0171, 0.5098, 0.5907], ["B", 0.704, 0.0008, 0.3087], ["O", 0.4141, 0.616, 0.35], ["O", 0.2225, 0.9608, 0.4518], ["O", 0.799, 0.706, 0.4008], ["B", 0.8672, 0.6949, 0.6227], ["O", 0.8234, 0.2412, 0.505], ["O", 0.5815, 0.9884, 0.3018], ["O", 0.8373, 0.7504, 0.2912], ["O", 0.4053, 0.675, 0.511], ["La", 0.3378, 0.5126, 0.6738], ["B", 0.7337, 0.9013, 0.5974], ["O", 0.9648, 0.9582, 0.4951], ["La", 0.183, 0.3613, 0.7941], ["B", 0.8847, 0.2623, 0.2992], ["N", 0.71, 0.5133, 0.459], ["O", 0.727, 0.8985, 0.3261], ["O", 0.846, 0.2782, 0.7006], ["O", 0.4322, 0.8832, 0.4833], ["La", 0.2116, 0.4164, 0.5303], ["O", 0.5068, 0.4795, 0.4164], ["N", 0.2116, 0.9136, 0.5415], ["N", 0.5553, 0.2206, 0.815], ["O", 0.5478, 0.2828, 0.6894], ["O", 0.4413, 0.5336, 0.8071], ["La", 0.3905, 0.0677, 0.7062], ["B", 0.398, 0.7505, 0.472], ["N", 0.4642, 0.0718, 0.536], ["B", 0.1937, 0.5906, 0.4244], ["O", 0.9508, 0.1193, 0.7726], ["B", 0.4645, 0.9448, 0.5307], ["O", 0.0874, 0.3982, 0.7143], ["B", 0.1723, 0.8695, 0.4902], ["La", 0.6536, 0.5558, 0.5458], ["B", 0.8419, 0.8592, 0.5142], ["O", 0.1296, 0.5532, 0.3801], ["O", 0.1751, 0.3107, 0.6198], ["La", 0.2244, 0.7887, 0.617], ["O", 0.4044, 0.0581, 0.2403], ["La", 0.7827, 0.9269, 0.4187], ["B", 0.417, 0.7223, 0.56], ["N", 0.9664, 0.9309, 0.8132], ["B", 0.5692, 0.1986, 0.5586], ["B", 0.7561, 0.1942, 0.4078], ["La", 0.7309, 0.7665, 0.8151], ["La", 0.0854, 0.6054, 0.7269], ["O", 0.9936, 0.0343, 0.3818], ["N", 0.9425, 0.3942, 0.3027], ["N", 0.4787, 0.8669, 0.5689], ["B", 0.4884, 0.2353, 0.8529], ["O", 0.4062, 0.2422, 0.8823], ["N", 0.5515, 0.3091, 0.5687], ["La", 0.4173, 0.7843, 0.7965], ["O", 0.7889, 0.7927, 0.7199], ["La", 0.6334, 0.6265, 0.3367], ["La", 0.5243, 0.4019, 0.7554], ["O", 0.7084, 0.2662, 0.3829], ["O", 0.7414, 0.6672, 0.6433], ["La", 0.9681, 0.9885, 0.2996], ["O", 0.1872, 0.8424, 0.6955], ["La", 0.7433, 0.0328, 0.722], ["N", 0.9029, 0.5867, 0.3182], ["B", 0.5015, 0.0756, 0.8055], ["O", 0.0234, 0.2291, 0.4871], ["B", 0.9718, 0.296, 0.694], ["O", 0.103, 0.166, 0.8409], ["La", 0.2155, 0.5031, 0.3016], ["B", 0.9826, 0.5368, 0.295], ["B", 0.8322, 0.5822, 0.7682], ["N", 0.8307, 0.1297, 0.2978], ["B", 0.9219, 0.2487, 0.4734], ["N", 0.7542, 0.7419, 0.4875], ["B", 0.9395, 0.7241, 0.3043], ["N", 0.3065, 0.3084, 0.3686], ["O", 0.092, 0.6111, 0.5535], ["N", 0.3223, 0.4589, 0.8843], ["N", 0.3395, 0.6912, 0.4251], ["O", 0.1074, 0.6193, 0.2745], ["B", 0.7, 0.6891, 0.6903], ["O", 0.6891, 0.2035, 0.5752], ["N", 0.9673, 0.6766, 0.7869], ["O", 0.2421, 0.0567, 0.7665], ["O", 0.058, 0.564, 0.6379], ["O", 0.1748, 0.5764, 0.8105], ["B", 0.3645, 0.3932, 0.4121], ["N", 0.3025, 0.165, 0.5449], ["La", 0.5839, 0.2047, 0.2984], ["La", 0.288, 0.8647, 0.2924], ["B", 0.4322, 0.5683, 0.8555], ["La", 0.1548, 0.1321, 0.4387], ["B", 0.0995, 0.2066, 0.6508], ["O", 0.6355, 0.8691, 0.7769], ["N", 0.5171, 0.3794, 0.3084], ["O", 0.8235, 0.5274, 0.7224], ["O", 0.8936, 0.2633, 0.4231], ["O", 0.5038, 0.2853, 0.4481], ["O", 0.5383, 0.0377, 0.761], ["La", 0.7488, 0.3818, 0.6477], ["N", 0.923, 0.376, 0.5823], ["B", 0.3257, 0.0546, 0.5397], ["N", 0.1223, 0.5383, 0.4716], ["La", 0.8995, 0.4995, 0.3987], ["O", 0.3132, 0.6679, 0.7203], ["N", 0.8072, 0.8837, 0.5644], ["N", 0.197, 0.3618, 0.2292], ["La", 0.0342, 0.92, 0.7245], ["B", 0.7581, 0.6572, 0.4482], ["O", 0.0891, 0.7315, 0.48], ["H", 0.4617, 0.7685, 0.2699], ["H", 0.1893, 0.4019, 0.1964], ["H", 0.4239, 0.0583, 0.2052], ["H", 0.2429, 0.0966, 0.2375], ["H", 0.3008, 0.4838, 0.9179], ["H", 0.1383, 0.5815, 0.8423], ["H", 0.5085, 0.7313, 0.9045], ["H", 0.3308, 0.3751, 0.8889]]}, "structure_after_r2scan": {"lattice_angstrom": [[11.424, 0.0, 0.0], [-5.712, 9.894, 0.0], [0.0, 0.0, 26.844]], "sites_fractional": [["W", 0.1416, 0.6494, 0.0534], ["Se", 0.8088, 0.3149, 0.9913], ["Se", 0.8083, 0.3146, 0.1159], ["W", 0.3087, 0.9812, 0.053], ["Se", 0.9742, 0.6472, 0.9911], ["Se", 0.9749, 0.6487, 0.1158], ["W", 0.142, 0.1487, 0.0536], ["Se", 0.8079, 0.8149, 0.991], ["Se", 0.809, 0.815, 0.1156], ["W", 0.3087, 0.4817, 0.054], ["Se", 0.9754, 0.1486, 0.9912], ["Se", 0.9756, 0.1483, 0.1161], ["W", 0.4752, 0.8149, 0.0537], ["Se", 0.1417, 0.482, 0.9918], ["Se", 0.1413, 0.4828, 0.1155], ["W", 0.4755, 0.3152, 0.0533], ["Se", 0.142, 0.9822, 0.991], ["Se", 0.1418, 0.9811, 0.1153], ["W", 0.6418, 0.6483, 0.0536], ["Se", 0.3086, 0.3157, 0.9919], ["Se", 0.3091, 0.3146, 0.1158], ["W", 0.8088, 0.9818, 0.0535], ["Se", 0.4748, 0.6478, 0.9917], ["Se", 0.4755, 0.6485, 0.1161], ["W", 0.6425, 0.148, 0.0534], ["Se", 0.3088, 0.8145, 0.9909], ["Se", 0.3085, 0.8154, 0.1158], ["W", 0.8084, 0.4814, 0.0536], ["Se", 0.4762, 0.1485, 0.9911], ["Se", 0.4756, 0.1482, 0.1149], ["W", 0.9748, 0.8144, 0.0531], ["Se", 0.6416, 0.4817, 0.991], ["Se", 0.6418, 0.4816, 0.1158], ["W", 0.9748, 0.3145, 0.0537], ["Se", 0.6418, 0.981, 0.9912], ["Se", 0.642, 0.9816, 0.116], ["N", 0.188, 0.1267, 0.2478], ["N", 0.4687, 0.6987, 0.8542], ["O", 0.367, 0.3453, 0.7203], ["O", 0.4774, 0.9816, 0.6517], ["B", 0.4332, 0.3049, 0.5695], ["O", 0.0839, 0.7719, 0.8819], ["B", 0.6337, 0.4357, 0.4496], ["O", 0.0663, 0.8362, 0.3077], ["La", 0.1665, 0.0066, 0.8526], ["O", 0.8429, 0.6033, 0.5956], ["O", 0.3567, 0.6359, 0.5969], ["O", 0.3854, 0.7406, 0.2779], ["N", 0.6661, 0.9398, 0.6327], ["B", 0.9717, 0.0556, 0.8095], ["B", 0.542, 0.9387, 0.6215], ["B", 0.2051, 0.2472, 0.2364], ["B", 0.111, 0.6351, 0.5035], ["O", 0.4283, 0.4259, 0.5709], ["B", 0.0343, 0.7076, 0.842], ["O", 0.1357, 0.1053, 0.6634], ["B", 0.4403, 0.31, 0.3505], ["O", 0.6739, 0.0644, 0.4204], ["O", 0.5756, 0.6243, 0.7115], ["O", 0.319, 0.3647, 0.4654], ["O", 0.4257, 0.0572, 0.3444], ["O", 0.7683, 0.6101, 0.7989], ["B", 0.4418, 0.667, 0.3953], ["O", 0.9726, 0.1762, 0.6647], ["O", 0.978, 0.8154, 0.6381], ["O", 0.5763, 0.7415, 0.4038], ["La", 0.0757, 0.0047, 0.5801], ["O", 0.3652, 0.9749, 0.8304], ["La", 0.4697, 0.0968, 0.4264], ["B", 0.8367, 0.2872, 0.5494], ["B", 0.0291, 0.5168, 0.5897], ["B", 0.7199, 0.0066, 0.3029], ["O", 0.3996, 0.5694, 0.3591], ["O", 0.2358, 0.9788, 0.4593], ["O", 0.8153, 0.7236, 0.3997], ["B", 0.8593, 0.7038, 0.6276], ["O", 0.8374, 0.2506, 0.5009], ["O", 0.5994, 0.9929, 0.2909], ["O", 0.836, 0.7429, 0.2902], ["O", 0.4179, 0.6865, 0.5133], ["La", 0.3549, 0.509, 0.67], ["B", 0.7321, 0.9093, 0.5979], ["O", 0.9682, 0.9698, 0.4993], ["La", 0.2148, 0.3162, 0.7855], ["B", 0.9025, 0.2683, 0.2951], ["N", 0.7657, 0.5442, 0.4613], ["O", 0.7365, 0.9046, 0.3241], ["O", 0.8847, 0.304, 0.7033], ["O", 0.4381, 0.8918, 0.4841], ["La", 0.2242, 0.4216, 0.5329], ["O", 0.5414, 0.4754, 0.4297], ["N", 0.2236, 0.9239, 0.5481], ["N", 0.5235, 0.2245, 0.817], ["O", 0.5905, 0.2916, 0.6936], ["O", 0.4651, 0.5066, 0.8132], ["La", 0.3728, 0.1153, 0.7002], ["B", 0.407, 0.759, 0.4736], ["N", 0.4741, 0.0831, 0.5384], ["B", 0.2051, 0.5951, 0.4267], ["O", 0.9367, 0.105, 0.7678], ["B", 0.4678, 0.9529, 0.532], ["O", 0.1196, 0.3723, 0.711], ["B", 0.1886, 0.8823, 0.4967], ["La", 0.659, 0.568, 0.5453], ["B", 0.843, 0.8675, 0.5157], ["O", 0.1423, 0.5555, 0.3817], ["O", 0.1728, 0.3008, 0.6157], ["La", 0.238, 0.7882, 0.6298], ["O", 0.4137, 0.0675, 0.2387], ["La", 0.78, 0.9275, 0.4161], ["B", 0.4219, 0.7315, 0.5623], ["N", 0.937, 0.917, 0.8152], ["B", 0.5826, 0.2093, 0.559], ["B", 0.7611, 0.1918, 0.4057], ["La", 0.6978, 0.7696, 0.8093], ["La", 0.0683, 0.5506, 0.7289], ["O", 0.9955, 0.0407, 0.3798], ["N", 0.9552, 0.3999, 0.2994], ["N", 0.4762, 0.8737, 0.5718], ["B", 0.4514, 0.233, 0.8545], ["O", 0.3643, 0.2282, 0.8846], ["N", 0.5683, 0.3207, 0.5744], ["La", 0.3866, 0.8009, 0.7815], ["O", 0.7839, 0.8329, 0.7152], ["La", 0.639, 0.6177, 0.3403], ["La", 0.582, 0.4282, 0.7562], ["O", 0.7218, 0.2674, 0.379], ["O", 0.7318, 0.6744, 0.6473], ["La", 0.9697, 0.9846, 0.2985], ["O", 0.2044, 0.8762, 0.7002], ["La", 0.7332, 0.0426, 0.7175], ["N", 0.9082, 0.5858, 0.3198], ["B", 0.4646, 0.0803, 0.803], ["O", 0.042, 0.2454, 0.485], ["B", 0.991, 0.2861, 0.693], ["O", 0.0694, 0.1537, 0.8417], ["La", 0.228, 0.5194, 0.3013], ["B", 0.99, 0.5415, 0.2946], ["B", 0.87, 0.6069, 0.7736], ["N", 0.8472, 0.1351, 0.2931], ["B", 0.935, 0.2545, 0.47], ["N", 0.7623, 0.7538, 0.486], ["B", 0.9389, 0.7205, 0.3059], ["N", 0.3577, 0.2648, 0.3914], ["O", 0.1032, 0.6244, 0.5562], ["N", 0.2988, 0.4483, 0.8767], ["N", 0.3519, 0.6908, 0.4272], ["O", 0.1143, 0.6295, 0.2735], ["B", 0.6972, 0.7158, 0.6915], ["O", 0.7067, 0.2167, 0.5716], ["N", 0.0036, 0.66, 0.7956], ["O", 0.22, 0.0893, 0.7705], ["O", 0.054, 0.5592, 0.6392], ["O", 0.1946, 0.5359, 0.8001], ["B", 0.4043, 0.3715, 0.4289], ["N", 0.3151, 0.1734, 0.5612], ["La", 0.6053, 0.2046, 0.296], ["La", 0.2868, 0.8766, 0.292], ["B", 0.4152, 0.5564, 0.8498], ["La", 0.1475, 0.1274, 0.4407], ["B", 0.1032, 0.2005, 0.6489], ["O", 0.607, 0.8809, 0.7707], ["N", 0.5332, 0.3719, 0.3163], ["O", 0.8477, 0.5527, 0.7263], ["O", 0.9011, 0.254, 0.4192], ["O", 0.585, 0.3056, 0.4609], ["O", 0.4994, 0.0488, 0.7578], ["La", 0.768, 0.3895, 0.6419], ["N", 0.9419, 0.3822, 0.5785], ["B", 0.3374, 0.0648, 0.5485], ["N", 0.1303, 0.5463, 0.4733], ["La", 0.9145, 0.4951, 0.4002], ["O", 0.2992, 0.6703, 0.7044], ["N", 0.8, 0.8813, 0.5655], ["N", 0.2071, 0.3642, 0.2313], ["La", 0.0257, 0.9185, 0.7263], ["B", 0.7872, 0.6785, 0.4479], ["O", 0.1114, 0.747, 0.4824], ["H", 0.479, 0.8128, 0.2831], ["H", 0.1616, 0.3759, 0.2006], ["H", 0.4316, 0.064, 0.2039], ["H", 0.2679, 0.1105, 0.2439], ["H", 0.2538, 0.4741, 0.9034], ["H", 0.1733, 0.5264, 0.8356], ["H", 0.4426, 0.727, 0.8863], ["H", 0.3191, 0.3771, 0.8904]]}, "definitions": "The barrier for holes is the channel's valence edge less the insulator's, and that for electrons is the insulator's conduction edge less the channel's. By our own rule, the glass's valence edge passes over one filled level for every 20 anions, which in oxides usually puts it 0.2 to 0.7 eV under the highest, and with nitrogen can put it further. Its conduction edge passes over up to as many empty levels that are spread over fewer than ten atoms.", "run_times": ["r²SCAN and HSE06 on the channel in our DFT code, 2 runs (3 to 12 atoms): 24 to 45 s each on 16 vCPUs (AMD EPYC, Intel Xeon).", "melt, quench and vibrations of the glass with PET-MAD, 6 runs (115 atoms): 1,435 to 3,580 s each on 4 vCPUs (AMD EPYC, Intel Xeon).", "r²SCAN relaxation of the glass in our DFT code, 6 runs (115 atoms): 233 to 1,239 s each on 16 vCPUs (AMD EPYC, Intel Xeon).", "levels of the glass in our DFT code, once with HSE06 and twice with dielectric-dependent PBE0, 6 runs (115 atoms): 185 to 329 s each on 16 vCPUs (AMD EPYC).", "melt and quench of the film with PET-MAD, 16 runs (150 atoms): 1,401 to 4,315 s each on 4 vCPUs (AMD EPYC, Intel Xeon).", "relaxation of the sheet on the film with PET-MAD and D3, 16 runs (186 atoms): 376 to 852 s each on 4 vCPUs (AMD EPYC, Intel Xeon).", "r²SCAN+rVV10 relaxation of the stack in our DFT code, 16 runs (186 atoms): 89 to 483 s each on 16 vCPUs (AMD EPYC, Intel Xeon)."]}